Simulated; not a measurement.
{"formula": "Cs2NpTe3", "space_group": "Cmcm", "property": "magnetic ground state among collinear orders", "method": {"name": "r²SCAN+rVV10", "program": "dft", "known_error": "On compounds of Ce, Yb and the actinides in our tests, it told rightly whether a magnet has a net moment or is an antiferromagnet in 29 of 41, and gave moments to 30 of 43 that have no magnetic order."}, "notes": ["The moments are spins alone, and a site's is that within a sphere whose radius is about 0.4 of its atom's shortest bond.", "A label such as Te1 counts that element's sites, in the structure's order.", "The values with spin–orbit coupling rest on a further run, with no atom moved and the spins started along c. All the others leave it out. A small change in an actinide's spin doesn't show that the coupling matters little.", "A partly filled 5f shell has several states in r²SCAN, and a calculation can end in one that is up to 0.1 eV per atom above the lowest, with another gap and another ranking of the magnetic orders.", "The moments on neptunium are the spins alone, without the orbital moment, which opposes the spin and is usually as large or larger. The real moments on neptunium, and their order, may be quite different, or they may vanish.", "The ground state's band edges weren't searched for again with spin–orbit coupling, so its gap with that may be too wide. The ground state's two gaps alone don't show whether spin–orbit coupling has inverted the bands."], "caution": "Some of these results are doubtful; see the notes after them.", "structure": {"cell": {"a": 14.541, "b": 10.955, "c": 7.052}, "sites": [["Cs", "8g", 0.1431, 0.1642, 0.25], ["Np", "4c", 0, 0.6009, 0.25], ["Te", "4c", 0, 0.8663, 0.25], ["Te", "8e", 0.3444, 0, 0]], "relaxed_in": "r²SCAN+rVV10", "starting_structure": "a calculated one, made by putting other elements into a structure from the Materials Project or the Crystallography Open Database and relaxing it with the learned potential PET-OMat"}, "values": {"magnetic_order": "antiferromagnetic", "kind_of_order_is_decided_in_this_method": true, "net_moment_μB_per_formula_unit": 0.0, "site_moments_μB": {"Np": [3.65, -3.65], "Te1": [0.05, -0.05], "Te2": [0.11, -0.11, 0.02, -0.02]}, "with_spin_orbit": {"sizes_of_spin_moments_μB": {"Np": 3.48}}, "without_it_on_the_same_k_points": {"sizes_of_spin_moments_μB": {"Np": 3.65}}, "list_of_orders_from_another_structure_or_filling": [{"order": "the ground state's order (spins opposed in half of the Np–Np pairs at 4.16 Å and half at 8.72 Å)", "energy_meV_per_magnetic_atom": -185}, {"order": "spins opposed in none of the Np–Np pairs at 4.16 Å and half at 8.72 Å", "energy_meV_per_magnetic_atom": -0.5}, {"order": "spins opposed in none of the Np–Np pairs at 4.16 Å and all at 8.72 Å", "energy_meV_per_magnetic_atom": 0.0}, {"order": "parallel spins", "energy_meV_per_magnetic_atom": 0}, {"order": "spins opposed in all of the Np–Np pairs at 4.16 Å and all at 8.72 Å", "energy_meV_per_magnetic_atom": 91}]}, "ground_state": {"method": "r²SCAN+rVV10", "program": "dft", "energy_above_hull_meV_per_atom": 129}, "notes_on_the_results": {"notes": ["By their coarse meshes of k-points, the list's energies can be several meV off.", "The runs in the list of orders had another structure, spin state or filling of the orbitals than the ground state, so their energies don't measure the coupling of its spins.", "The crystal's relaxation moved far from the starting structure.", "The crystal's relaxation began in space group Cmc2_1 with 12 atoms in the primitive cell, and ended within 0.03 Å of the higher symmetry of space group Cmcm.", "Another structure of this formula, one from Alexandria in space group C2/m, lies 53 meV per atom below the crystal.", "Spins are opposed in half of the Np–Np pairs at 4.16 Å. The spins form (111) layers 1.6 to 3.9 Å apart, two up and two down.", "This is the lowest state found from 18 collinear starts. The list's distances and energies, per Np, are from rougher runs with fewer k-points, on one structure close to the final one. With the two compared states relaxed and with the full k-points, this state lies 12.2 meV per Np below parallel spins. The list leaves out further states, from +109 up. In the list, the states at −0.5, 0.0, 0 and +91 are metals.", "Parallel spins gain 130 meV per Np by a distortion that changes the crystal's symmetry, to which an opposed order led, and the comparison allows for that. Much of that gain may come from another filling of the f orbitals, and not from the atoms' moves.", "In its magnetic order, a distortion strains the crystal by up to 0.6% and shifts atoms by up to 0.04 Å, which is averaged out in the structure that is given.", "In r²SCAN+rVV10, a gap as narrow as this crystal's is often half the real one, or less."]}}